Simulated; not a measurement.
{"material": "amorphous SiO₂/largely crystalline HfO₂ with an oxide layer of P, at 10.9×10¹⁴ cations/cm²", "family": "thinner and thicker dipole layers between amorphous silica and largely crystalline hafnia", "design": {"dopant": "P", "codopant": null, "share": 50, "cations": 12}, "added_cations_1e14_per_cm2": {"P": 10.88}, "method": "Learned potentials made this structure. NEP89 quenched the two films, and PET-MAD relaxed them, and then, with every mass set to 25 u, melted the middle of the stack at 5000 K, held it at 3200 K for 4.5 ps, cooled it to 1400 K in 9 ps and then to 100 K, and relaxed it. r²SCAN at 500 eV (PAW, Γ point, dipole correction) then relaxed it for up to 12 steps, towards 0.12 eV/Å. Atoms tagged 0 stayed where the potentials put them, and those tagged 2 moved as one body. The undoped stacks' and crystalline oxides' values were calculated beforehand in the DFT code, with the same PAW files. A threshold shift is the vacuum step of a blank, which is the same stack with a layer of HfO₂, less this stack's. In trials with P alone, at eight cations a cell, no chain of bonds joined the silica to the hafnia in 3 of 16 cells. The shift of such a cell is that of two separate faces with the oxide between them, and not of a bonded gate stack. The blank's layer has as many cations as this one. What HSE06 adds to the blank is taken from a blank with eight. No cell was tested for whether bonds still join the silica to the hafnia.", "check_against_measurements": "At this dose the method failed its check. With La, Al and Y, mean shifts from the blank were 0.37 V off, where predicting no shift gives 0.29, though the three came out in the measured order. From the stack with no layer, which wasn't the check's zero, they were 0.20 V off. The measured values were interpolated or scaled from other doses, and the other elements and quantities are unchecked at this one. No measured shift was compared for P.", "limits": "There is no silicon channel, gate metal or fixed charge, and the layer was put at the interface by hand. The potentials have no explicit long-range electrostatics. PET-MAD's energies favour large dipoles more than r²SCAN's do, so it probably exaggerates differences between layers. The slab's free faces can set its gap. The melt's height is fixed by an assumed volume for each oxide, which the added thickness mostly repeats.", "note": "This is one small glass. Its step scatters from glass to glass by 0.6 to 1.2 V, depending on the layer, so only the mean of many is a prediction. A state's shares are as the DFT code divides it among the atoms, and another division would give other shares.", "zero_of_the_shifts": "The blank only adds HfO₂ to HfO₂, which should shift nothing, yet its vacuum step lies 0.41 ± 0.05 V from that of the stack with no layer, for an unknown cause. So the zero of these shifts is unsure by about that much, and those from the blank were mostly more negative than the measured ones.", "threshold_shift_of_all_cells_V": {"mean": -1.039, "standard_error": 0.156, "cells": 119, "mean_from_the_stack_with_no_layer": -0.634}, "r2SCAN": {"vacuum_step_hafnia_less_silica_eV": -0.436, "slab_gap_eV": 3.108, "highest_filled_state_shares": {"O": 0.95, "Si": 0.0, "Hf": 0.0, "P": 0.05}, "lowest_empty_state_shares": {"O": 0.39, "Si": 0.0, "Hf": 0.61, "P": 0.0}, "threshold_shift_V": -1.319, "largest_force_left_eV_per_angstrom": 0.198, "dopants": {"P": {"effective_coordination_number": 3.79, "oxygen_bond_angstrom": 1.534, "share_of_its_oxygens_on_Si": 0.24, "share_of_its_oxygens_on_Hf": 0.45}}, "Si_O_Si_bridges": 43, "oxygens_on_one_Si": 10, "O_O_bonds": 0}, "structure_from_the_learned_potentials": {"cell_angstrom": [10.5, 10.5, 32.0], "elements": "O Si O Si O O O O O O Si O Si O O O O Si O Si O O O Si O O Si O O O O Si Si Si O O Si O Si O O O O O O O Si Si Si O Si O Si Si O Si O O O O Si O Si Si O O O O O O Si O O Hf O O Hf Hf Hf Hf O Hf O O Hf O Hf Hf Hf Hf O Hf O O O Hf O O Hf Hf O O O O O O O O O O O Hf Hf O O O O O Hf O Hf Hf O Hf Hf O O O Hf O O O O O O O Hf O O O O O O O O O O O P O P O P P O O O P O O O O O P O P O P P O P P O O O O O O O O O O O P O O", "tags": "011100111010010010100100011001100000111000110001110100000111101111111011211212222112122221111221122112222122121211212221211211122221121111121211111111111111111111111111111111111111111111", "positions_angstrom": [[3.092, 1.121, 7.56], [7.109, 10.479, 10.767], [5.607, 5.876, 9.273], [2.961, 1.121, 13.403], [2.183, 6.984, 5.769], [3.866, 6.94, 7.809], [1.652, 2.21, 9.559], [10.177, 9.61, 13.502], [1.252, 3.189, 21.893], [9.058, 6.115, 8.478], [1.607, 10.116, 11.154], [5.565, 9.463, 7.402], [1.804, 0.98, 8.525], [1.085, 7.369, 14.052], [3.583, 2.873, 5.746], [0.832, 9.074, 6.407], [7.247, 1.424, 10.059], [8.568, 6.41, 6.968], [1.871, 10.198, 9.571], [7.041, 9.083, 7.963], [3.903, 4.361, 8.043], [0.293, 0.598, 11.609], [1.005, 6.893, 8.08], [4.42, 4.039, 6.529], [9.868, 6.897, 6.078], [3.357, 6.439, 12.862], [5.708, 0.582, 13.488], [9.535, 0.22, 5.399], [8.294, 2.97, 8.028], [0.84, 3.727, 11.596], [1.224, 8.635, 11.68], [8.001, 0.454, 5.932], [0.483, 0.132, 6.134], [3.167, 1.306, 5.955], [6.786, 10.088, 5.194], [8.024, 4.979, 6.345], [2.376, 6.356, 14.166], [5.52, 5.346, 11.75], [6.542, 5.432, 10.512], [7.524, 7.674, 7.21], [7.779, 2.079, 5.753], [0.487, 0.898, 7.581], [6.867, 9.353, 9.618], [6.005, 5.018, 14.841], [7.997, 10.326, 7.461], [5.934, 3.531, 6.735], [3.774, 6.914, 6.165], [8.064, 2.764, 9.618], [1.88, 3.736, 12.838], [2.814, 0.126, 14.701], [7.532, 3.424, 6.677], [1.55, 4.931, 13.832], [3.947, 5.738, 8.916], [5.308, 9.598, 5.805], [4.627, 8.132, 5.453], [0.841, 7.464, 6.556], [4.285, 0.281, 5.387], [9.556, 2.625, 10.195], [4.493, 1.61, 13.34], [10.307, 6.214, 10.592], [0.546, 3.251, 10.101], [4.343, 5.45, 5.701], [0.075, 5.94, 8.999], [3.91, 5.378, 11.815], [0.623, 4.437, 8.986], [3.355, 3.91, 12.173], [3.476, 8.181, 14.508], [3.22, 5.77, 10.334], [6.036, 10.46, 12.008], [1.712, 0.873, 5.322], [0.314, 8.169, 12.952], [1.848, 2.253, 13.504], [3.689, 3.128, 24.799], [6.837, 8.831, 21.405], [2.175, 9.974, 18.582], [8.89, 8.374, 26.754], [3.756, 5.85, 19.255], [10.187, 3.123, 26.382], [2.275, 8.376, 25.281], [4.939, 3.124, 26.384], [6.41, 10.124, 24.992], [9.384, 8.563, 19.332], [0.792, 0.434, 20.587], [8.939, 6.623, 24.796], [8.712, 6.471, 22.673], [8.889, 1.376, 26.754], [10.186, 6.623, 26.382], [10.188, 10.123, 26.383], [7.524, 1.374, 25.278], [9.345, 1.396, 19.856], [2.589, 8.292, 23.146], [3.588, 3.325, 22.548], [2.641, 4.878, 17.827], [8.939, 10.123, 24.796], [3.641, 8.377, 26.757], [9.725, 3.331, 22.756], [7.646, 5.363, 19.426], [3.64, 4.88, 26.758], [2.274, 4.877, 25.282], [4.15, 6.504, 22.789], [5.754, 0.07, 21.861], [0.831, 4.874, 26.804], [3.64, 1.377, 26.756], [8.89, 4.875, 26.755], [1.162, 6.626, 24.993], [7.286, 1.509, 20.53], [8.94, 3.124, 24.796], [6.083, 8.373, 26.802], [10.206, 1.352, 23.007], [6.412, 3.123, 24.993], [9.363, 4.324, 17.316], [4.938, 10.123, 26.383], [9.627, 5.379, 19.101], [4.929, 4.769, 22.949], [6.082, 1.374, 26.805], [5.521, 6.953, 19.325], [1.161, 3.124, 24.995], [1.161, 10.126, 24.994], [7.525, 4.874, 25.278], [9.872, 7.012, 18.207], [2.274, 1.375, 25.282], [1.13, 6.722, 21.881], [10.5, 8.095, 22.869], [7.524, 8.374, 25.279], [3.79, 9.938, 22.692], [9.194, 3.265, 20.912], [7.883, 8.423, 23.113], [3.689, 10.125, 24.798], [4.938, 6.623, 26.382], [6.41, 6.623, 24.991], [3.69, 6.627, 24.798], [7.969, 4.737, 23.201], [10.416, 5.34, 22.766], [0.832, 8.374, 26.806], [9.604, 10.352, 18.642], [3.027, 1.337, 23.103], [9.733, 9.968, 22.895], [5.332, 2.45, 21.9], [8.779, 9.983, 21.183], [0.832, 1.373, 26.806], [2.964, 6.007, 15.646], [6.082, 4.873, 26.804], [5.106, 8.309, 22.453], [9.583, 6.787, 20.811], [3.028, 9.868, 20.859], [3.009, 3.738, 20.399], [5.226, 9.975, 14.627], [3.788, 9.47, 16.695], [6.3, 5.272, 16.253], [0.716, 2.773, 19.394], [8.326, 3.25, 17.079], [8.464, 10.324, 11.768], [9.122, 7.208, 10.939], [6.39, 5.915, 20.067], [7.458, 8.51, 19.612], [6.894, 3.786, 16.917], [5.335, 4.813, 20.228], [1.71, 9.84, 20.095], [0.978, 8.48, 20.259], [9.228, 8.407, 10.099], [6.827, 6.595, 21.436], [9.435, 7.422, 12.463], [8.421, 2.183, 18.13], [2.528, 8.767, 17.537], [2.788, 0.226, 12.044], [9.672, 0.238, 12.591], [1.411, 8.543, 16.632], [1.453, 3.61, 20.415], [8.311, 1.276, 14.86], [4.847, 5.21, 17.104], [6.499, 1.492, 21.823], [3.398, 4.74, 16.486], [3.408, 3.474, 15.761], [9.344, 1.419, 13.542], [0.949, 5.114, 20.202], [7.74, 6.492, 10.94], [3.142, 7.65, 18.353], [7.28, 4.023, 10.243], [7.428, 1.494, 23.056], [3.082, 6.589, 21.021], [8.47, 0.039, 15.586], [2.445, 5.203, 23.106], [8.645, 2.62, 15.589], [3.797, 9.471, 15.118], [6.96, 1.458, 14.086], [7.104, 6.347, 16.832]]}, "structure_after_r2SCAN": {"cell_angstrom": [10.5, 10.5, 32.0], "elements": "O Si O Si O O O O O O Si O Si O O O O Si O Si O O O Si O O Si O O O O Si Si Si O O Si O Si O O O O O O O Si Si Si O Si O Si Si O Si O O O O Si O Si Si O O O O O O Si O O Hf O O Hf Hf Hf Hf O Hf O O Hf O Hf Hf Hf Hf O Hf O O O Hf O O Hf Hf O O O O O O O O O O O Hf Hf O O O O O Hf O Hf Hf O Hf Hf O O O Hf O O O O O O O Hf O O O O O O O O O O O P O P O P P O O O P O O O O O P O P O P P O P P O O O O O O O O O O O P O O", "tags": "011100111010010010100100011001100000111000110001110100000111101111111011211212222112122221111221122112222122121211212221211211122221121111121211111111111111111111111111111111111111111111", "positions_angstrom": [[3.092, 1.121, 7.56], [7.13, 10.486, 10.724], [5.607, 5.874, 9.265], [3.022, 1.142, 13.282], [2.183, 6.984, 5.769], [3.866, 6.94, 7.809], [1.654, 2.207, 9.549], [10.215, 9.646, 13.432], [1.393, 3.488, 21.646], [9.058, 6.115, 8.478], [1.653, 10.087, 11.094], [5.565, 9.463, 7.402], [1.804, 0.98, 8.525], [1.111, 7.398, 14.02], [3.583, 2.873, 5.746], [0.832, 9.074, 6.407], [7.243, 1.42, 9.998], [8.568, 6.41, 6.968], [1.899, 10.166, 9.506], [7.041, 9.083, 7.963], [3.903, 4.361, 8.043], [0.332, 0.57, 11.488], [1.005, 6.893, 8.08], [4.42, 4.039, 6.529], [9.868, 6.897, 6.078], [3.256, 6.43, 12.783], [5.775, 0.716, 13.379], [9.535, 0.22, 5.399], [8.294, 2.97, 8.028], [0.813, 3.741, 11.543], [1.254, 8.62, 11.641], [8.001, 0.454, 5.932], [0.483, 0.132, 6.134], [3.167, 1.306, 5.955], [6.786, 10.088, 5.194], [8.024, 4.979, 6.345], [2.284, 6.273, 14.07], [5.489, 5.376, 11.732], [6.538, 5.438, 10.516], [7.524, 7.674, 7.21], [7.779, 2.079, 5.753], [0.487, 0.898, 7.581], [6.878, 9.337, 9.601], [5.887, 4.41, 14.6], [7.997, 10.326, 7.461], [5.934, 3.531, 6.735], [3.774, 6.914, 6.165], [8.056, 2.768, 9.613], [1.843, 3.701, 12.782], [2.93, 0.153, 14.566], [7.532, 3.424, 6.677], [1.44, 4.886, 13.769], [3.947, 5.738, 8.916], [5.308, 9.598, 5.805], [4.627, 8.132, 5.453], [0.841, 7.464, 6.556], [4.285, 0.281, 5.387], [9.55, 2.609, 10.17], [4.529, 1.699, 13.189], [10.309, 6.205, 10.583], [0.531, 3.242, 10.064], [4.343, 5.45, 5.701], [0.074, 5.934, 8.993], [3.881, 5.37, 11.785], [0.609, 4.427, 8.945], [3.324, 3.907, 12.137], [3.73, 8.254, 14.336], [3.194, 5.762, 10.307], [6.053, 10.495, 11.935], [1.712, 0.873, 5.322], [0.332, 8.191, 12.922], [1.839, 2.204, 13.387], [3.894, 3.428, 24.418], [7.002, 9.094, 20.957], [2.286, 10.11, 18.315], [9.094, 8.674, 26.372], [3.852, 5.989, 18.961], [10.391, 3.423, 26.0], [2.48, 8.676, 24.899], [5.143, 3.424, 26.002], [6.615, 10.424, 24.61], [9.557, 8.71, 18.959], [1.053, 0.448, 20.5], [9.144, 6.923, 24.414], [8.889, 6.803, 22.288], [9.094, 1.676, 26.372], [10.391, 6.923, 26.0], [10.392, 10.423, 26.001], [7.728, 1.674, 24.896], [9.682, 1.56, 19.695], [2.783, 8.564, 22.769], [3.832, 3.6, 22.218], [2.664, 4.926, 17.648], [9.143, 10.422, 24.415], [3.845, 8.677, 26.375], [9.799, 3.732, 22.292], [7.757, 5.715, 18.974], [3.845, 5.18, 26.376], [2.479, 5.177, 24.9], [4.421, 6.783, 22.434], [5.92, 0.349, 21.35], [1.036, 5.174, 26.422], [3.845, 1.677, 26.375], [9.095, 5.175, 26.373], [1.366, 6.926, 24.611], [7.608, 1.849, 20.281], [9.145, 3.424, 24.414], [6.288, 8.673, 26.42], [10.002, 1.684, 22.056], [6.616, 3.423, 24.611], [9.467, 4.438, 17.075], [5.142, 10.423, 26.001], [9.753, 5.506, 18.857], [5.166, 5.036, 22.632], [6.287, 1.673, 26.423], [5.59, 7.18, 18.897], [1.366, 3.424, 24.613], [1.366, 10.426, 24.612], [7.729, 5.174, 24.897], [10.036, 7.142, 17.891], [2.478, 1.675, 24.9], [1.381, 6.979, 21.583], [10.675, 8.38, 22.487], [7.728, 8.674, 24.897], [4.017, 10.207, 22.325], [9.394, 3.891, 20.405], [8.066, 8.732, 22.726], [3.894, 10.425, 24.416], [5.142, 6.923, 26.0], [6.615, 6.923, 24.61], [3.895, 6.927, 24.416], [8.137, 5.048, 22.796], [10.59, 5.656, 22.439], [1.037, 8.674, 26.424], [9.971, 10.563, 18.464], [3.228, 1.614, 22.722], [9.875, 10.202, 22.466], [5.516, 2.726, 21.475], [8.907, 10.101, 20.786], [1.037, 1.673, 26.424], [3.017, 5.998, 15.475], [6.287, 5.173, 26.422], [5.343, 8.62, 22.188], [9.716, 7.036, 20.453], [3.318, 9.954, 20.482], [3.198, 3.948, 20.138], [5.381, 10.151, 14.562], [3.94, 9.559, 16.541], [6.271, 5.004, 15.885], [0.955, 2.871, 19.219], [8.475, 3.317, 16.906], [8.496, 10.333, 11.7], [9.13, 7.208, 10.925], [6.509, 6.204, 19.652], [7.609, 8.733, 19.158], [6.998, 3.747, 16.807], [5.514, 5.06, 19.883], [1.941, 9.908, 19.84], [1.219, 8.549, 19.952], [9.236, 8.388, 10.062], [6.937, 6.899, 21.029], [9.449, 7.444, 12.437], [8.673, 2.242, 17.916], [2.618, 8.904, 17.271], [2.846, 0.235, 11.93], [9.721, 0.254, 12.492], [1.513, 8.764, 16.337], [1.641, 3.836, 20.166], [8.37, 1.387, 14.682], [4.876, 5.062, 16.838], [6.672, 1.758, 21.455], [3.38, 4.696, 16.311], [3.214, 3.434, 15.6], [9.429, 1.48, 13.386], [1.186, 5.334, 19.876], [7.748, 6.488, 10.928], [3.141, 7.724, 18.052], [7.268, 4.025, 10.238], [7.458, 1.714, 22.766], [3.328, 6.832, 20.706], [8.46, 0.138, 15.402], [2.67, 5.508, 22.746], [8.756, 2.72, 15.386], [3.972, 9.542, 14.967], [7.049, 1.612, 13.872], [7.033, 6.222, 16.123]]}, "run_times": ["melt and quench of 2 cells with the learned potential PET-MAD, 64 runs (186 atoms): 3,452 to 8,199 s each on 4 vCPUs (AMD EPYC, Intel Xeon).", "r²SCAN relaxation, 126 runs (186 atoms): 158 to 898 s each on 16 vCPUs (AMD EPYC, Intel Xeon).", "HSE06 single point, 4 runs (186 atoms): 742 to 1,096 s each on 16 vCPUs (AMD EPYC)."]}